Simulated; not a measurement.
{"formula": "Ba2MgUO6", "space_group": "Fm-3m", "property": "spin–orbit splittings at the band edges", "method": {"name": "r²SCAN with spin–orbit coupling", "program": "dft", "known_error": "In our tests on 11 semiconductors with no atom heavier than tellurium, r²SCAN's split-off energies were typically 5% under the measured ones (in Carrier and Wei, arXiv:cond-mat/0403409), while its gaps are usually too narrow, and its spin splittings have had only one test against measurement (Sakano et al., arXiv:1205.3005)."}, "notes": ["The bands, and so the gap, were made self-consistent with spin–orbit coupling, with no atom moved.", "The crystal has an inversion, which with time reversal keeps every level twofold, so no band's spins are split.", "Coordinates of k are in the reciprocal axes of the conventional cell.", "The remaining notes are on the crystal's structure and ground state.", "Where empty 5f levels set the gap, that in r²SCAN can be far narrower than a hybrid functional's, and we haven't tested it against measurement.", "With spin–orbit coupling a gap in r²SCAN is usually too narrow, so it needn't be nearer the real one than the gap without."], "structure": {"cell": {"a": 8.391}, "sites": [["Ba", "8c", 0.25, 0.25, 0.25], ["Mg", "4a", 0, 0, 0], ["U", "4b", 0.5, 0.5, 0.5], ["O", "24e", 0.2518, 0, 0]], "relaxed_in": "r²SCAN", "starting_structure": "a calculated one from the Materials Project"}, "values": {"r²SCAN_gap_without_the_coupling_eV": 2.31, "r²SCAN_gap_with_the_coupling_eV": 2.01, "valence_top_at": "near k = (0.66, 0.66, 0.01)", "conduction_bottom_at": "X", "valence_spin_splitting_meV": 0, "valence_spin_splitting_coefficient_α_eV_Å": 0, "conduction_spin_splitting_meV": 0, "conduction_spin_splitting_coefficient_α_eV_Å": 0}, "ground_state": {"method": "r²SCAN", "program": "dft", "energy_above_hull_meV_per_atom": 0, "magnetic_order": "none"}, "notes_on_the_results": {"notes": ["Without the coupling, neither edge is a threefold level that lies clear of the other bands, so no split-off energy is given."]}, "run_times": {"this_property": ["r²SCAN+SOC single point with band energies (10 atoms, 4×4×4 k-mesh, with a search for the band edges over many further k-points): 38 s on 16 vCPUs (AMD EPYC)."]}}